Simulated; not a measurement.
{"formula": "K3NaP2O6F2", "space_group": "P-3m1", "property": "surface energy and band edges", "of": {"face": "(1 0 -1 1)", "termination": "half a plane of Na, with KO at 0.68 Å beneath it as cut"}, "method": {"name": "r²SCAN on a slab", "program": "dft"}, "notes": ["The cut leaves half of one plane on each side, and a face that ends in a whole plane can have very different values.", "The cut breaks 11.8 K–O (2.84 to 2.88 Å), 7.9 K–F (2.61 to 3.31 Å) and 5.9 Na–O (2.39 Å) bonds per nm², for the two new faces together.", "The slab is bare and stoichiometric. A learned potential (PET-OMat) chose its cut and starting positions, from which r²SCAN relaxed it.", "The remaining notes are on the crystal's structure and ground state.", "The gap in r²SCAN is typically 20 to 30% too narrow, by our tests."], "caution": "Some of these results are doubtful; see the notes after them.", "structure": {"cell": {"a": 5.73, "c": 7.349}, "sites": [["K", "1a", 0, 0, 0], ["K", "2d", "1/3", "2/3", 0.3317], ["Na", "1b", 0, 0, 0.5], ["P", "2d", "1/3", "2/3", 0.7554], ["O", "6i", 0.1857, 0.8143, 0.7063], ["F", "2d", "1/3", "2/3", 0.9772]], "relaxed_in": "r²SCAN", "starting_structure": "a measured one from the Crystallography Open Database", "slab": {"atoms": 84, "thickness_A": 12.3, "surface_cell": {"a": 9.32, "b": 11.46, "gamma": 107.9}}}, "values": {"surface_energy_J_per_m2": null, "ionisation_energy_eV": null, "electron_affinity_eV": null}, "ground_state": {"method": "r²SCAN", "program": "dft", "energy_above_hull_meV_per_atom": 0, "magnetic_order": "none"}, "notes_on_the_results": {"notes": ["More than 3.5 Å below the face, neighbouring atoms move 0.6 Å against each other as the slab relaxes, so it may no longer be a piece of this crystal. So its figures are unreliable, and none is given as a value."], "on_the_method": {"known_error": "None applies, since it gives no value."}}, "run_times": {"this_property": ["The learned potential PET-OMat, first guess at the structure, which DFT may not use (14 atoms): 13 s on 4 vCPUs (AMD EPYC).", "The learned potential PET-OMat, screening and relaxations of candidate slabs, 3 runs (at most 128 atoms): from 2.5 min (1 face) to 7.8 min (12 faces) on 16 vCPUs (AMD EPYC), summing to 14 min.", "r²SCAN relaxation in a fixed cell, 6 runs (cell with vacuum): from 1.7 min (56 atoms, 6 k-points, 8 steps) to 22 min (140 atoms, 6 k-points, 7 steps) on 16 vCPUs (AMD EPYC), summing to 55 min.", "r²SCAN single point, 9 runs: from 8 s (28 atoms, 48 k-points) to 4.8 min (140 atoms, 6 k-points, cell with vacuum) on 16 vCPUs, summing to 11 min.", "r²SCAN single point, 2 runs (28 atoms): 20 s (30 k-points) and 20 s (36 k-points) on 4 vCPUs (AMD EPYC).", "r²SCAN single point with band energies, 2 runs (cell with vacuum): 90 s (84 atoms, 12 k-points, bands at 18 k-points) and 33 min (140 atoms, 6 k-points, bands at 17 k-points) on 16 vCPUs (AMD EPYC).", "r²SCAN single point with band energies (14 atoms, 36 k-points, bands at 1 k-point): 5 s on 4 vCPUs (AMD EPYC).", "HSE06 single point with band energies (14 atoms, 36 k-points, bands at 1 k-point): 25 s on 16 vCPUs (AMD EPYC).", "HSE06 single point, 2 runs (cell with vacuum): 15 min (56 atoms, 6 k-points) and 46 min (84 atoms, 4 k-points) on 16 vCPUs (AMD EPYC).", "Together these used 47 vCPU-hours.", "These runs were for 4 cuts of its faces together."]}}